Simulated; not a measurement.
{"step": "AlCpCl2* → AlCl2* + (Cp)*", "abbreviations": {"Cp": "cyclopentadienyl, C5H5"}, "face": "RhAl(110)", "about": "Part of a network of reactions for the thermal atomic layer deposition of RhAl on itself. The slab was cut from the crystal at rev-vdW-DF2's lattice (a = 2.990 Å), and is 6.4 Å thick, with its lowest 50% of atoms held and Al and Rh outermost. In rev-vdW-DF2 it had the lowest surface energy of 8 endings of 5 low-index faces that aren't polar, each in its smallest cell, at chemical potentials midway between those of the film's equilibria with its two neighbouring solids. In rev-vdW-DF2's tests of this slab with Cl, CO and an adatom, a finer k-mesh than the energies' moved an energy of adsorption by up to 0.04 eV (2.3%), a wider cell (where the site was the same) by 0.009 eV (0.5%), and more held layers by 0.06 eV (3.7%), where the percentages are of those energies' mean size.", "method": "Plane-wave PAW DFT in our DFT code. rev-vdW-DF2 made the structures and vibrations, from starts that learned potentials proposed, and r²SCAN+rVV10, optB88-vdW and RPBE are single points on those structures. optB88-vdW is close kin to rev-vdW-DF2, so their agreement shows little, and RPBE has no dispersion, so it binds large fragments too weakly. A star marks what is adsorbed. Each fragment is alone in its cell on a clean face, where a film that grows is crowded and rough. Energies are electronic, with no zero-point energy unless they say so. The slab is Al32Rh32, with its lowest 32 atoms held, in a cell of 1.01 nm² by 22.5 Å, with a dipole correction. Its k-mesh is 2×2 shifted for structures and 3×3 for energies, which are extrapolated from a Gaussian smearing of 0.2 eV. Each energy had a search for lower electronic states. rev-vdW-DF2's also tested for a magnet, and the other methods have spin only where it found one. Wavenumbers are with the slab held still, so by the reduced mass the stretch of a bond to one of its atoms is too low, by up to about half where that atom is much the lighter. Reactants and products are each at their lowest found, and apart, from runs that aren't among those timed here. Free molecules and solids were relaxed in rev-vdW-DF2 too, in cells and meshes of their own, and each method has one cutoff for them and the slab. Atoms count as bonded within 1.22 times the sum of their covalent radii plus 0.1 Å, and hollows of different stacking aren't told apart.", "search": "The learned potential PET-MAD began 32 scans, and refined the lowest, which it also tried at 24 other places. Another learned potential climbed from 32 copies of the lowest tops. DFT tried 3 of the lowest paths, and a lower one may exist. Moves between sites and conformers are taken to be faster than the step. One calculator jumped between all these structures, which is the likely cause of any warning on its trajectory's energy.", "known_errors": ["Against 15 barriers of small molecules on Ru, Rh, Ir and NiAl, derived from measurements (three are those of functionals that match molecular beams, one of them RPBE), the mean absolute error was 0.41 eV (46% of the mean size) in rev-vdW-DF2, 0.50 (55%) in r²SCAN+rVV10, 0.35 (39%) in optB88-vdW and 0.16 (18%) in RPBE. On average rev-vdW-DF2 put the 7 from the gas 0.56 eV (77%) too low, the 5 splittings on the surface 0.29 eV (31%) too low and the 3 recombinations 0.28 eV (22%) too high. In rev-vdW-DF2, 29 differences between them of over 0.2 eV (0.87 on average) were 58% off, and 86% had the right sign. So rev-vdW-DF2 missed our pass mark (0.2 eV and 25%, with differences under 50% off and 85% right in sign). RPBE met it. Trends between faces are barely tested. No measured case had a halogen, a precursor or a large ligand, or was on Mo or a silicide.", "In all 26 whole reactions that were checked against tabulated enthalpies (of metal halides, carbonyls and RuO₄), all four methods put the way from the gaseous precursor to the film too far uphill, by a mean 1.6 to 1.9 eV a molecule (47% to 57% of the mean size). Their spread doesn't show this error, and how it's shared among the steps is unknown.", "A random 162 steps were searched again on PET-MAD alone, about three times as hard and from another seed. In rev-vdW-DF2 its top was over 0.1 eV lower (about 14% of a typical barrier) in 24, and that much higher in 11. Only 10 of the lower ones were converged saddles that lead to the products, and those were at most 0.5 eV lower.", "As a test of the program alone, VASP made r²SCAN+rVV10 single points on the same structures for 1099 steps of smaller fragments without spin. Its barriers differed from our DFT code's by a mean 0.004 eV (0.6% of their mean size), and by at most 0.03."], "outcome": "The top is a saddle that was converged on DFT's forces, with a negative curvature along its mode. DFT relaxations from its two sides gave the structures before and after it. Those could stop at 0.05 eV/Å, so either may be a shelf and no true minimum.", "top_above_the_reactants_eV": {"rev-vdW-DF2": 0.32, "r²SCAN+rVV10": 0.41, "optB88-vdW": 0.24, "RPBE": 0.18, "range": "0.23 eV, 80% of their mean size (0.17 eV without RPBE)"}, "top_above_the_free_molecule_eV": {"rev-vdW-DF2": -2.38, "r²SCAN+rVV10": -2.58, "optB88-vdW": -2.3, "RPBE": -0.7, "range": "1.88 eV, 94% of their mean size (0.28 eV without RPBE)", "signs": "agree"}, "reaction_energy_eV": {"rev-vdW-DF2": 0.09, "r²SCAN+rVV10": 0.24, "optB88-vdW": 0.01, "RPBE": -0.19, "range": "0.43 eV, 325% of their mean size (0.23 eV without RPBE)", "signs": "differ, but only by RPBE's"}, "rates": {"about": "By transition-state theory, at kT/h over the highest in free energy of the top and the two sides, with no tunnelling, diffusion or count of equivalent paths. Where two fragments meet, a constant is per site, and is to be multiplied by both coverages. The adsorbate's atoms vibrate harmonically on a rigid slab, with imaginary modes and those under 50 cm⁻¹ raised to that, which understates the entropy of what is loosely bound.", "°C": [200, 300, 400], "forward": {"rev-vdW-DF2_zero_point_change_to_the_top_eV": -0.02, "rev-vdW-DF2_prefactor_over_the_top_at_300_°C_per_s": "1.4e+13", "log10_rate_constant_per_s": {"rev-vdW-DF2": [9.9, 10.5, 10.9], "r²SCAN+rVV10": [8.9, 9.7, 10.2], "optB88-vdW": [10.8, 11.2, 11.5], "RPBE": [11.4, 11.7, 12.0], "range": [2.5, 2.0, 1.8], "range_without_RPBE": [1.9, 1.5, 1.3]}}, "backward": {"rev-vdW-DF2_zero_point_change_to_the_top_eV": 0.0, "rev-vdW-DF2_prefactor_over_the_top_at_300_°C_per_s": "4.6e+11", "log10_rate_constant_per_s": {"rev-vdW-DF2": [9.3, 9.7, 9.9], "r²SCAN+rVV10": [9.9, 10.2, 10.4], "optB88-vdW": [9.3, 9.7, 10.0], "RPBE": [7.8, 8.5, 9.0], "range": [2.1, 1.7, 1.4], "range_without_RPBE": [0.6, 0.5, 0.5]}}, "from_the_gas": {"about": "Of an ideal gas that is trapped at every collision, and then either leaves or takes this step, on 15 sites a nm².", "collisions_per_site_and_s_at_10_Pa": [6300.0, 5700.0, 5300.0], "log10_chance_per_collision": {"rev-vdW-DF2": [0.0, 0.0, 0.0], "r²SCAN+rVV10": [0.0, 0.0, 0.0], "optB88-vdW": [0.0, 0.0, 0.0], "RPBE": [0.0, -0.1, -0.6], "range": [0.0, 0.1, 0.6], "range_without_RPBE": [0.0, 0.0, 0.0]}}}, "in_rev-vdW-DF2": {"apart": {"AlCpCl2*": "Al to 1 Al and 2 Rh; C to 1 Rh (×4); C to 1 Al; Cl to 1 Rh", "AlCl2*": "Al to 2 Al and 2 Rh; Cl to 1 Al", "(Cp)*": "C to 1 Rh (×3)"}, "along_the_path": {"before": {"eV_against_the_top_on_the_structures_mesh": -0.27, "parting_Al1–C10_Å": 2.16, "bonded": "Al to 1 Al and 2 Rh; C to 1 Rh (×4); C to 1 Al; Cl to 1 Rh"}, "top": {"eV_against_the_top_on_the_structures_mesh": 0.0, "parting_Al1–C10_Å": 2.9, "bonded": "Al to 1 Al and 1 Rh; C to 1 Rh (×4); C to 1 Al"}, "after": {"eV_against_the_top_on_the_structures_mesh": -0.35, "parting_Al1–C10_Å": 4.03, "bonded": "Al to 2 Al and 2 Rh; C to 1 Rh (×4); C to 1 Al"}}, "at_the_top": {"bonds_to_the_slab_Å": {"Al1–Rh(s)": [2.36], "Al1–Al(s)": [3.04], "C2–Rh(s)": [2.31], "C4–Rh(s)": [2.29], "C6–Rh(s)": [2.32], "C8–Rh(s)": [2.3], "C10–Al(s)": [2.12]}, "own_bonds_Å": {"C2–C4": 1.43, "C4–C6": 1.48, "C6–C8": 1.43, "C2–C10": 1.49, "C8–C10": 1.49, "Al1–Cl12": 2.14, "Al1–Cl13": 2.16}, "bader_charge_e": -0.28, "bader_charges_e": {"Al1": 2.09, "C2": -0.11, "C4": -0.14, "C6": -0.15, "C8": -0.11, "C10": -0.51, "Cl12": -0.81, "Cl13": -0.81}, "work_function_eV": {"clean": 5.05, "with_it": 5.12}, "d_band_centre_of_the_bonded_atoms_when_clean_eV": -1.61, "largest_move_of_a_slab_atom_Å": 0.21, "wavenumbers_cm-1": "30i 32 51 82 96 115 117 142 168 225 231 303 319 456 487 561 564 751 760 790 797 805 893 899 918 957 979 1035 1040 1202 1229 1296 1333 1367 2973 3080 3089 3100 3105", "structure_Å": "Al1 0.00 0.00 2.14; C2 4.25 -0.09 2.11; H3 4.56 0.88 2.51; C4 5.13 -1.21 2.04; H5 6.15 -1.21 2.42; C6 4.30 -2.44 2.04; H7 4.68 -3.39 2.41; C8 2.93 -2.04 2.13; H9 2.16 -2.68 2.56; C10 2.85 -0.56 2.20; H11 2.29 -0.14 3.05; Cl12 -0.30 -1.52 3.61; Cl13 0.18 1.91 3.13; Al(s) 2.32 -0.22 0.18; Rh(s) -0.21 -0.25 -0.20; Rh(s) 5.03 -0.30 -0.05; Rh(s) 3.31 -2.70 -0.04"}}, "notes": ["No barrier was sought between the gas and its adsorbed state."], "doubts": ["Some of these results are doubtful; see the notes after them."], "notes_on_the_results": {"doubts": ["AlCpCl2* has a ring that lies on the slab, and holds its Al by only one carbon, so it's well on the way to splitting."]}, "run_times": ["a search for a fragment's poses with the learned potential PET-MAD (77 atoms): 564 s on 16 vCPUs (AMD EPYC).", "a search for a step's saddles with the learned potential PET-MAD (77 atoms): 1,196 s on 16 vCPUs (AMD EPYC).", "rev-vdW-DF2 search for a saddle and its ends in our DFT code, with the learned potential PET-MAD choosing the steps, 2 runs (77 atoms): 248 to 803 s each on 16 vCPUs (AMD EPYC, Intel Xeon).", "rev-vdW-DF2 relaxation of a slab in our DFT code (64 atoms): 21 s on 16 vCPUs (AMD EPYC).", "rev-vdW-DF2 single point on a slab in our DFT code, with a search for lower electronic states, 3 runs (64 to 77 atoms): 12 to 152 s each on 16 vCPUs (AMD EPYC).", "r²SCAN+rVV10 single point on a slab in our DFT code, with a search for lower electronic states, 2 runs (64 to 77 atoms): 55 to 87 s each on 16 vCPUs (AMD EPYC).", "optB88-vdW single point on a slab in our DFT code, with a search for lower electronic states, 2 runs (64 to 77 atoms): 19 to 111 s each on 16 vCPUs (AMD EPYC, Intel Xeon).", "RPBE single point on a slab in our DFT code, with a search for lower electronic states, 2 runs (64 to 77 atoms): 16 to 38 s each on 16 vCPUs (AMD EPYC, Intel Xeon).", "searches for saddles and their ends with a learned potential, and not DFT (77 atoms): 16 s on one shared H100.", "rev-vdW-DF2 force constants of an adsorbate by finite differences in our DFT code, 3 runs (77 atoms): 265 to 735 s each on 16 vCPUs (AMD EPYC, Intel Xeon)."]}